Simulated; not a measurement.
{"formula": "NbSbO4", "space_group": "P-1", "property": "relaxed structure and formation energy", "method": {"name": "r²SCAN", "program": "dft", "known_error": "On oxides and halides in our tests, it missed measured formation enthalpies by 0.07 eV per atom and volumes by 1% on average. Its competing phases and elements may have used any of our builds. Put on one zero, their energies agreed within 0.13 meV per atom in nine of ten, but about one magnetic run in fifty ended in another state."}, "notes": ["A learned potential took the relaxation's first steps, and DFT finished it. No distortion of lower symmetry was looked for, except any that an order of spins or orbitals brings, so the crystal may be unstable against one.", "The values with spin–orbit coupling rest on a further run, with no atom moved. All the others leave it out.", "The hull is built from a list of measured and predicted phases of these elements, in the same method. Most of those were relaxed by a learned potential and then loosely by DFT, which in a few left the potential's cell as it was.", "In our tests the cohesive energies of 22 transition metals missed by 0.4 eV per atom on average, and a compound carries its elements' errors in proportion.", "A label such as Nb1 counts that element's sites, in the structure's order.", "The formation energy is relative to bcc Nb, rhombohedral Sb and O₂ molecules.", "The gap in r²SCAN is typically 20 to 30% too narrow, by our tests."], "structure": {"cell": {"a": 5.472, "b": 7.614, "c": 8.249, "alpha": 102.81, "beta": 90.43, "gamma": 93.5}, "sites": [["Nb", "2i", 0.2205, 0.3424, 0.1753], ["Nb", "2i", 0.2418, 0.327, 0.6759], ["Sb", "2i", 0.2415, 0.8866, 0.1545], ["Sb", "2i", 0.2761, 0.8449, 0.6507], ["O", "2i", 0.0024, 0.9043, 0.8165], ["O", "2i", 0.0516, 0.8338, 0.3464], ["O", "2i", 0.081, 0.5526, 0.7459], ["O", "2i", 0.185, 0.3136, 0.9535], ["O", "2i", 0.2689, 0.3267, 0.4593], ["O", "2i", 0.4391, 0.545, 0.2317], ["O", "2i", 0.4355, 0.099, 0.6802], ["O", "2i", 0.4622, 0.1485, 0.1704]], "relaxed_in": "r²SCAN", "before_relaxation": {"source": "a guess, made by putting other elements into another crystal's structure, and relaxing or resizing it with learned potentials", "space_group": "P-1", "cell": {"a": 5.436, "b": 7.654, "c": 8.227, "alpha": 101.39, "beta": 90.27, "gamma": 92.97}, "sites": [["Nb", "2i", 0.2222, 0.3431, 0.175], ["Nb", "2i", 0.2447, 0.333, 0.6762], ["Sb", "2i", 0.2382, 0.8865, 0.1544], ["Sb", "2i", 0.2818, 0.85, 0.6499], ["O", "2i", 0.0004, 0.9018, 0.8128], ["O", "2i", 0.0458, 0.8273, 0.3467], ["O", "2i", 0.084, 0.5569, 0.7403], ["O", "2i", 0.1789, 0.317, 0.9537], ["O", "2i", 0.2811, 0.3289, 0.4587], ["O", "2i", 0.4356, 0.546, 0.2279], ["O", "2i", 0.4406, 0.1034, 0.6836], ["O", "2i", 0.4651, 0.1509, 0.1659]]}}, "values": {"formation_energy_eV_per_atom": -2.26, "energy_above_hull_meV_per_atom": 42, "cohesive_energy_eV_per_atom": 5.65, "band_gap_eV": 2.7, "gap_is_direct": false, "least_direct_gap_eV": 2.72, "density_g_per_cm3": 5.53, "volume_Å3_per_atom": 13.94, "magnetic_order": "none", "formation_energy_with_spin_orbit_eV_per_atom": -2.253, "band_gap_with_spin_orbit_eV": 2.69, "least_direct_gap_with_spin_orbit_eV": 2.71, "dimensions_of_bonding": 3, "is_polar": false, "nearest_neighbours_Å": {"Nb–O": 1.79, "Sb–O": 2.0}, "neighbours": {"Nb1 and Nb2": "6 O at 1.79 to 2.39 Å [NbO₆ octahedron, uneven bonds, angles 74 to 102°]", "Sb1": "5 O (4 at 2.00 to 2.24 and 1 at 2.74 Å) [3 more O at 3.07 to 3.11 Å]", "Sb2": "6 O (3 at 2.04 and 3 at 2.68 to 2.94 Å) [distorted SbO₃ trigonal pyramid; 1 more O at 3.12 Å]", "O1, O7 and O8": "2 Sb at 2.04 to 2.24 Å and 1 Nb at 2.04 to 2.19 Å", "O2": "1 Nb at 1.94 Å and 2 Sb at 2.00 and 2.77 Å", "O3": "2 Nb at 1.93 and 1.95 Å (145° apart) and 1 Sb at 2.68 Å", "O4 and O5": "2 Nb (1 at 1.79 to 1.80 and 1 at 2.34 to 2.39 Å) (164 to 168° apart) and 1 Sb at 2.74 to 2.94 Å", "O6": "2 Nb at 1.86 and 2.01 Å (153° apart)"}, "shortest_distances_of_other_pairs_Å": {"Sb–Sb": 3.4, "Nb–Sb": 3.45, "Nb–Nb": 3.7}, "lowest_mixture_of_other_formulas": [{"formula": "Nb2O5", "space_group": "C2/c", "share_of_atoms": 0.583, "formation_energy_eV_per_atom": -2.889, "structure_is_from": "the Materials Project"}, {"formula": "Sb2O3", "space_group": "Fd-3m", "share_of_atoms": 0.417, "formation_energy_eV_per_atom": -1.406, "structure_is_from": "the Materials Project"}], "energy_above_that_mixture_meV_per_atom": 11}, "measured": ["Measured on SbNbO4 (Pna21): band gap 3.12 eV (powder).", "Measured on SbNbO4 (Pna21): band gap 3.1 eV (powder).", "Measured on NbSbO4 (Pna21): band gap 3.1 eV (powder, diffuse reflectance).", "Measured on SbNbO4 (stibiocolumbite, Pna21): density 5.728 g/cm³ (calculated from X-ray cell).", "Measured on NbSbO4 (Pna21): volume 13.47 Å³/atom (diffraction)."], "notes_on_the_results": {"notes": ["Through its 6 O, Nb1 shares edges with 3 Sb, and corners with 4 Nb (Nb–O–Nb 145 to 168°) and 1 Sb. Through its 6 O, Nb2 shares an edge with 1 Sb, and corners with 4 Nb (Nb–O–Nb 145 to 168°) and 5 Sb. Through its 5 O, Sb1 shares edges with 2 Nb and 1 Sb, and corners with 2 Nb and 2 Sb (Sb–O–Sb 122 to 129°). Through its 6 O, Sb2 shares edges with 2 Nb and 1 Sb, and corners with 4 Nb and 2 Sb (Sb–O–Sb 122 to 129°).", "The strongest bonds, judged by their lengths, form a three-dimensional network, which would be layers without the Nb–O bonds of 2.39 Å or more.", "The crystal lies 42 meV per atom above another structure of this formula, a measured one (COD 1530606) in space group Pna2_1. That structure has a formation energy of −2.302 eV per atom and 13.7 Å³ per atom, and is listed with 24 atoms in its primitive cell. On its own mesh of k-points, that structure's gap is 3.0 eV in r²SCAN.", "The relaxed crystal is itself among the listed phases, one built by analogy with a form of BiNbO₄.", "No moments survive from a start with parallel spins.", "The band gap is indirect, from Γ to a point near k = (0.03, −0.15, 0.43). The least direct gap lies at Γ. Here k is in the reciprocal axes of the conventional cell."]}, "run_times": {"relaxation_and_ground_state": ["The learned potential PET-MAD, first guess at the structure, which DFT may not use (24 atoms): 14 s on 4 vCPUs (AMD EPYC).", "r²SCAN single point, 2 runs (24 atoms): 7 s (30 k-points, spin-polarised) and 13 s (120 k-points) on 16 vCPUs (AMD EPYC).", "r²SCAN single point (24 atoms, 24 k-points): 11 s on 4 vCPUs (AMD EPYC).", "r²SCAN relaxation (24 atoms, 30 k-points, 9 steps): 15 s on 16 vCPUs (AMD EPYC).", "r²SCAN single point with band energies, 2 runs (24 atoms, 30 k-points): 9 s (bands at 31 k-points) and 22 s (bands at 140 k-points) on 16 vCPUs (AMD EPYC).", "r²SCAN+SOC single point with band energies (24 atoms, 24 k-points, bands at 14 k-points): 18 s on 16 vCPUs (AMD EPYC).", "Together these used 24 vCPU-minutes."]}}